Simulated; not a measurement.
{"formula": "ZnTeO4", "space_group": "P2/c", "property": "electric field gradients and quadrupole couplings", "method": {"name": "r²SCAN", "program": "dft", "known_error": "In our tests on 74 crystals, 83 quadrupole couplings of various elements lay typically 10% from the measured ones, and within 25% four times in five, though small ones can be far off."}, "notes": ["The gradients are for atoms at rest. Vzz is the tensor's principal value of largest size. A coupling is the size of eQVzz/h, for the isotope's tabulated quadrupole moment Q (Stone, IAEA, INDC(NDS)-0833, 2021). A site's number counts its element's sites in the structure's order.", "Spin–orbit coupling is left out, which can move the gradients at and beside Te. In our tests it moved some heavy elements' by next to nothing, and Bi's in Bi₂Se₃ by over half.", "The remaining notes are on the crystal's structure and ground state.", "The gap of an oxide of Zn, Cd, In or tetravalent Sn in r²SCAN is often half the real one."], "structure": {"cell": {"a": 4.702, "b": 5.661, "c": 5.042, "beta": 94.15}, "sites": [["Zn", "2e", 0, 0.1541, 0.25], ["Te", "2f", 0.5, 0.6639, 0.25], ["O", "4g", 0.2406, 0.1236, 0.5921], ["O", "4g", 0.2817, 0.3962, 0.0624]], "relaxed_in": "r²SCAN", "starting_structure": "a calculated one, made by putting other elements into a structure from the Materials Project or the Crystallography Open Database and relaxing it with the learned potential PET-OMat"}, "values": {"sites": {"Zn": {"Vzz_1e21_V_per_m2": -5.22, "asymmetry": 0.32, "Vzz_axis": "towards a neighbouring O", "isotope": "67Zn", "quadrupole_coupling_size_MHz": 15.4, "highest_NQR_line_MHz": 4.53}, "Te": {"Vzz_1e21_V_per_m2": -9.02, "asymmetry": 0.8}, "O1": {"Vzz_1e21_V_per_m2": 14.8, "asymmetry": 0.43, "isotope": "17O", "quadrupole_coupling_size_MHz": 9.19, "highest_NQR_line_MHz": 2.66}, "O2": {"Vzz_1e21_V_per_m2": -12.8, "asymmetry": 0.68, "isotope": "17O", "quadrupole_coupling_size_MHz": 7.89, "highest_NQR_line_MHz": 2.2}}}, "ground_state": {"method": "r²SCAN", "program": "dft", "energy_above_hull_meV_per_atom": 0, "magnetic_order": "none"}, "run_times": {"this_property": ["r²SCAN single point with electric field gradients (12 atoms, 300 k-points): 19 s on 4 vCPUs (AMD EPYC)."]}}